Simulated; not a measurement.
{"property": "capture of carriers at a defect's level", "host": "wurtzite GaN", "formula": "GaN", "space_group": "P6_3mc", "defect": "As on a site of N next to a vacancy of N", "symbol": "As_N–v_N", "level": "(0/-1)", "series": ["Capture at the levels of As_N–v_N in wurtzite GaN", "Capture at the (0/-1) level of As_N in wurtzite GaN, alone and with a neighbouring defect", "Capture at the (0/-1) level of v_N in wurtzite GaN, alone and with a neighbouring defect"], "method": "Every value is calculated by DFT, and not measured, in our plane-wave PAW DFT code. Each is under its method's name: the screened hybrid HSE06; DD-r²SCAN, which is r²SCAN with a share of 1/ε∞ = 0.184 of unscreened exact exchange; the middle-range hybrid HISS; or plain r²SCAN, whose gap is too narrow. The cell has 156 sites, on r²SCAN's lattice, with one mean-value k-point and smooth cutoffs centred on 480 eV (HSE06 and HISS) and 510 eV (DD-r²SCAN and r²SCAN). Each charge's start came from a search of many sites, shapes and spins in r²SCAN and HSE06, on an earlier build. HSE06 relaxed those starts. To find two states that a downhill path joins, one charge's structure is then given the other charge and relaxed. Each method relaxed both states at those spins, and followed each along the line through the minima, with closed shells kept unpolarised. Lower electronic states were searched for at both minima's structures, and not at the other points. The points take a looser SCF tolerance than the default, which moved a test's energy by under 0.2 meV. Where the carrier leaves its orbital on the defect, the difference of the two curves is extended as a straight line. Levels have Kumagai and Oba's correction (Phys. Rev. B 89, 195205), and count from that method's own band edges. The ions beyond the cell are added, as a second vibration that a point charge displaces, to the relaxation energies, Huang–Rhys factors, light, barriers and cross-sections. Cross-sections follow Alkauskas, Yan and Van de Walle (Phys. Rev. B 90, 075202), on each method's anharmonic curves. All take HSE06's electron–phonon coupling with the bands within 26 meV of the edge, uncorrected for the cell's charge, and a point charge's Sommerfeld factor at HSE06's harmonic mean mass. That analysis is by our own code. There is no spin–orbit coupling, dispersion term, vibrational entropy or narrowing of the gap by vibrations.", "lab_check": {"result": "This kind missed most of the marks that were set before it was compared with measurements. Only its levels passed. The figures are HSE06's, mostly for Si, Ge and GaN, and no gate oxide or silicon nitride was checked.", "levels": "Passed in HSE06 and DD-r²SCAN, and missed in the other two. 55 of 57 were found, and missed by 0.13 eV on average (10% of the gap), and by up to 0.67. DD-r²SCAN's missed by 0.13, HISS's by 0.18 and r²SCAN's by 0.28. Differences within a host missed by 0.14 eV, which is 90% of their mean size, though those over 0.2 eV had the right sign in 93% of pairs. The only three in oxides (Ga₂O₃ and ZnO) were all about 0.4 eV too shallow (34 to 71% of their depth). HSE06's gaps of GaN and AlN are 8% too narrow, and the other hybrids' 5 to 16% too wide. Oxides' gaps may be further off.", "relaxation_energies": "Missed. 20 were too large by 0.17 eV on average (53% of the measured mean), as an offset and not a factor, and the other hybrids' were larger still. In GaN about 0.07 eV of that comes from how the measured ones are defined. Changes within a host were good to 28%, and those over 0.1 eV had the right sign in 96% of pairs. Ten phonon energies were 37% too low, largely as they leave out the ions beyond the cell.", "light": "Missed. All 16 energies were too low, by 0.45 eV on average (17%; DD-r²SCAN's missed by 12% and HISS's by 11%) and by up to 1.3 in ZnO, though changes over 0.2 eV within a host all had the right sign. Ten widths in GaN were within 11% on average, but their order was unreliable.", "cross_sections": "Missed badly. 30 of 44 got a value. The 16 that release under three times their relaxation energy were off by a median factor of 10, and by up to 10⁵. The other 14 were off by a median factor of about 6,000, and by up to 10¹⁰ or more, nearly all too low, as were all 7 at attractive centres.", "barriers": "Missed. The cross-sections' own had a value for only 11, which missed by 0.02 eV on average, or as much as their size. Of the 16 classical barriers on the curves, 8 were under 0.1 eV, and the rest were 0.12 to 2.3 eV. So a high barrier or a small cross-section here doesn't show that the real capture is slow."}, "known_error": "A random sample, of 69 levels of 25 defects, was repeated in HSE06 in a cell about twice as large, at one k-point. In gaps over 2 eV the levels moved by 0.3% of the gap on average, the relaxation energies by 1.5% of their mean and the barriers by 5% of theirs. In narrower gaps those were 1.3%, 7% and 27%, the last mostly in a few cases. Cross-sections typically moved under twofold, but at worst by over 10⁵ (in Ge). By the later, fuller set of those repeats, about one in nine distances between the minima, and one in seven Huang–Rhys factors, moved by 10% or more. Searching 26 crossings in all coordinates changed their barriers by about 20% of their mean, and lowered 5 by over 0.1 eV. In a small cell, VASP's HSE06 repeated 172 sums of the two relaxation energies to 0.3% of their mean in the wider gaps, and to 0.5% in the narrower. In one more it ended in another electronic state, and was 55% higher. A barrier that rests on an extended curve is rough. Searching 61 defects again, with three times the random moves, found a lower state at 7 of their 183 stable charges (4%).", "definitions": "Q is the mass-weighted distance along the straight line from the higher charge's minimum (x = 0) to the lower's (x = 1). A charge's relaxation energy is its energy at the other's structure above its own minimum. Its phonon energy is from the cell's curvature along Q about that minimum, and its Huang–Rhys factor counts the phonons in its relaxation. A barrier on the curves is the least classical energy at which the two states meet, with the carrier at its band's edge. Tunnelling or a crossing off the line can make a real activation energy far lower, and a repulsive centre's field adds to it. Marcus's is (released − λ)²/4λ, for the mean relaxation energy λ, where the two are within twofold. A capture is inverted if it releases more than the final charge's relaxation energy. Light's energies are vertical ones, between the level and that band's edge. They're given where they lie in the gap and both charges keep the carrier on the defect, and don't show that it glows. A width is at half height, for a Gaussian. It takes one vibration along the line for all those in the cell, and so is narrower than they would give wherever soft and stiff ones both take part. A cross-section is for direct capture by many phonons alone, into one final structure, and is the coefficient over √(3kT/m), with the density-of-states mass. It leaves out capture through excited or hydrogen-like states, other vibrations, Auger capture and light, so a real one can be far larger. The carrier is taken to be in its band, though many oxides trap holes by themselves. A host's atom between the sites, with an empty site beside it, has sometimes just swung aside by about 1 Å, with its bonds whole. A small v is a vacancy.", "band_gap_eV": {"HSE06": 3.21, "DD-r²SCAN": 3.69, "HISS": 4.06, "r²SCAN": 2.36}, "level_above_valence_band_eV": {"HSE06": 2.79, "DD-r²SCAN": 3.07, "HISS": 3.24, "r²SCAN": 2.23}, "distance_between_the_minima_u½Å": {"HSE06": 2.59, "DD-r²SCAN": 2.67, "HISS": 2.76, "r²SCAN": 2.55}, "longest_move_of_an_atom_Å": {"HSE06": 0.17, "DD-r²SCAN": 0.17, "HISS": 0.18, "r²SCAN": 0.17}, "part_of_each_relaxation_energy_from_ions_beyond_the_cell_eV": 0.14, "states": [{"charge": 0, "net_spin_μB": 1, "structure_in_HSE06": "One As lies on a 4-fold site of N, with 4 Ga at 2.26 to 2.31 Å. A 4-fold site of N is empty, 2.98 Å from the As. Of the host's other atoms, these have drawn together: Ga–Ga from 3.18 to 2.61 Å.", "relaxation_energy_eV": {"HSE06": 0.69, "DD-r²SCAN": 0.72, "HISS": 0.78, "r²SCAN": 0.64}, "phonon_energy_meV": {"HSE06": 25, "DD-r²SCAN": 25, "HISS": 26, "r²SCAN": 25}, "Huang_Rhys_factor": {"HSE06": 23.0, "DD-r²SCAN": 24.0, "HISS": 26.0, "r²SCAN": 22.0}}, {"charge": -1, "net_spin_μB": 0, "structure_in_HSE06": "One As lies on a 4-fold site of N, with 4 Ga at 2.27 to 2.34 Å. A 4-fold site of N is empty, 2.93 Å from the As. Of the host's other atoms, these have drawn together: Ga–Ga from 3.18 to 2.48 Å and Ga–Ga from 3.18 to 2.65 Å.", "relaxation_energy_eV": {"HSE06": 0.69, "DD-r²SCAN": 0.73, "HISS": 0.8, "r²SCAN": 0.63}, "phonon_energy_meV": {"HSE06": 28, "DD-r²SCAN": 28, "HISS": 29, "r²SCAN": 27}, "Huang_Rhys_factor": {"HSE06": 21.0, "DD-r²SCAN": 22.0, "HISS": 24.0, "r²SCAN": 19.0}}], "electron_capture": {"reaction": "As_N–v_N(0) + e⁻ → As_N–v_N(-1)", "centre": "neutral", "energy_released_eV": {"HSE06": 0.43, "DD-r²SCAN": 0.62, "HISS": 0.82, "r²SCAN": 0.14}, "barrier_on_the_curves_eV": {"HSE06": 0.03, "DD-r²SCAN": 0.0, "HISS": 0.0}, "Marcus's_barrier_eV": {"HSE06": 0.03, "DD-r²SCAN": 0.0, "HISS": 0.0, "r²SCAN": 0.1}, "absorbed_light_that_frees_the_carrier_eV": {"HSE06": 1.11, "DD-r²SCAN": 1.34, "HISS": 1.6, "r²SCAN": 0.77}, "direct_multiphonon_cross_section_at_300_K_cm²": {"HSE06": 4.8e-16, "DD-r²SCAN": 1.3e-15, "HISS": 1.7e-15, "r²SCAN": 1.9e-17}, "its_range_among_the_hybrids_in_decades": 0.5, "in_HSE06": {"coupling_eV_per_u½Å": 0.014, "coupling_taken_at": "As_N–v_N(-1)", "Sommerfeld_factor_at_300_K": 1.0, "coefficient_at_300_K_cm³_per_s": 1.2e-08, "cross_section_cm²": {"150 K": 6e-16, "450 K": 4e-16}, "its_activation_energy_near_300_K_eV": -0.01}}, "hole_capture": {"reaction": "As_N–v_N(-1) + h⁺ → As_N–v_N(0)", "centre": "attractive", "energy_released_eV": {"HSE06": 2.79, "DD-r²SCAN": 3.07, "HISS": 3.24, "r²SCAN": 2.23}, "barrier_rests_on_an_extended_curve_in": "DD-r²SCAN", "barrier_on_the_curves_eV": {"DD-r²SCAN": "over 2.5", "HISS": "over 2.5"}, "Marcus's_barrier_eV": {"HSE06": 1.6, "DD-r²SCAN": 1.9, "HISS": 1.89, "r²SCAN": 1.01}, "emitted_light_eV": {"HSE06": 2.1, "DD-r²SCAN": 2.35, "HISS": 2.46, "r²SCAN": 1.59}, "its_width_at_0_K_eV": {"HSE06": 0.39, "DD-r²SCAN": 0.39, "HISS": 0.4, "r²SCAN": 0.37}, "absorbed_light_that_frees_the_carrier_eV": {"HISS": 4.04}, "doubts_on_the_cross_section": "In HSE06 the capture releases over three times its relaxation energy, where one vibration gives far too little, and other routes usually take over. An attractive centre often captures much faster through its hydrogen-like states.", "direct_multiphonon_cross_section_at_300_K_cm²": {"HSE06": "under 1e-24", "DD-r²SCAN": "under 1e-24", "HISS": "under 1e-24", "r²SCAN": 1.1e-23}, "in_HSE06": {"coupling_eV_per_u½Å": 0.01, "coupling_taken_at": "As_N–v_N(0)", "Sommerfeld_factor_at_300_K": 12.0}}, "agreement_between_methods": {"the_level_lies": {"in the gap's upper half": "HSE06, DD-r²SCAN, HISS and r²SCAN"}, "the_lower_barrier_on_the_curves_is": {"the electron's": "HSE06, DD-r²SCAN, HISS and r²SCAN"}, "the_electron's_capture_is": {"not inverted": "HSE06, DD-r²SCAN and r²SCAN", "inverted": "HISS"}, "the_hole's_capture_is": {"inverted": "HSE06, DD-r²SCAN, HISS and r²SCAN"}, "range_of_λ_among_the_hybrids_as_percent_of_its_mean": 14}, "atoms_in_HSE06": {"orbital_that_takes_the_carrier": "By Löwdin's projections at x = 0.5 and one k-point, which can make like atoms differ, it has 16% on Ga3 (mostly p), 16% on Ga2 (mostly p), 14% on Ga1 (mostly s), 10% on Ga4 (mostly p) and 7% on N4 (mostly p), and 6% on the half of the atoms that is furthest from the defect.", "bonds_and_near_distances_that_change_most_Å_from_0_to_-1": ["Ga2–Ga3 2.972 → 2.652", "Ga1–Ga4 2.612 → 2.478", "Ga2–N2 1.986 → 2.081", "Ga3–N1 1.985 → 2.079", "N4–Ga8 1.925 → 1.890", "N3–Ga2 1.945 → 1.980", "Ga1–Ga3 3.164 → 3.133", "Ga1–Ga2 3.156 → 3.126"], "shortest_distances_between_a_vacancy's_neighbours_Å": ["Ga–Ga 2.61 → 2.48 (3.18 in the perfect crystal)", "Ga–Ga 2.97 → 2.65 (3.18 in the perfect crystal)", "Ga–Ga 3.16 → 3.13 (3.18 in the perfect crystal)", "Ga–Ga 3.16 → 3.13 (3.18 in the perfect crystal)", "Ga–Ga 3.21 → 3.19 (3.18 in the perfect crystal)", "Ga–Ga 3.22 → 3.20 (3.18 in the perfect crystal)"], "columns": "atom | place at x = 0, in Å from the defect's middle | move to x = 1, in Å | moments at x = 0 and 1, in μB | Bader charges likewise", "nearest_atoms": ["As1 | 0.00 0.88 1.20 | 0.00 -0.02 -0.05 | 0.00 0.00 | -1.02 -1.03", "Ga1 | 0.00 0.86 -1.11 | 0.00 -0.01 -0.08 | 0.14 0.00 | 0.99 0.93", "Ga2 | -1.49 -1.86 -0.51 | 0.16 -0.03 0.03 | 0.15 0.00 | 1.27 1.13", "Ga3 | 1.49 -1.86 -0.51 | -0.16 -0.03 0.03 | 0.16 0.00 | 1.27 1.13", "Ga4 | 0.00 -0.77 -3.15 | 0.00 0.08 0.02 | 0.10 0.00 | 1.22 1.16", "Ga5 | 0.00 -1.17 2.16 | 0.00 -0.01 0.01 | 0.01 0.00 | 1.49 1.48", "Ga6 | 1.80 1.98 2.09 | -0.02 -0.01 -0.01 | 0.00 0.00 | 1.49 1.48", "Ga7 | -1.80 1.98 2.09 | 0.02 -0.01 -0.01 | 0.00 0.00 | 1.49 1.48", "N1 | 3.08 -0.90 -1.18 | -0.06 -0.02 0.02 | 0.00 0.00 | -1.67 -1.66", "N2 | -3.09 -0.90 -1.18 | 0.06 -0.02 0.02 | 0.00 0.00 | -1.67 -1.66", "N3 | -1.59 -3.67 -1.21 | -0.01 -0.04 0.00 | 0.04 0.00 | -1.68 -1.69", "N4 | 0.00 1.05 -3.89 | 0.00 0.07 -0.07 | 0.07 0.00 | -1.68 -1.70", "Ga8 | -0.01 0.98 -5.81 | 0.00 0.02 -0.04 | 0.01 0.00 | 1.69 1.69"]}, "curves_in_HSE06": {"columns": "x | Q in u½Å | the cell's energy in eV above its own minimum, of As_N–v_N(0) | of As_N–v_N(-1). Brackets mark a point that the curve leaves out, as one charge's electrons are changing their state there or before it, and a dash one that wasn't obtained.", "points": ["-3.02 | -7.81 | 3.257 | –", "-1.75 | -4.53 | 1.263 | (2.467)", "-1.10 | -2.85 | 0.581 | (1.804)", "-0.52 | -1.34 | 0.134 | 1.131", "0.00 | 0.00 | 0.000 | 0.549", "0.25 | 0.65 | 0.033 | 0.321", "0.50 | 1.29 | 0.132 | 0.148", "0.75 | 1.94 | 0.301 | 0.038", "1.00 | 2.59 | 0.542 | 0.000", "1.48 | 3.83 | 1.226 | 0.159", "1.92 | 4.98 | 2.141 | 0.628", "2.34 | 6.06 | 3.314 | 1.434", "2.75 | 7.11 | (4.799) | 2.645"]}, "host_crystal": {"primitive_cell_Å": ["3.1839 0.0000 0.0000", "-1.5920 2.7574 0.0000", "0.0000 0.0000 5.1846"], "supercell_matrix": [[3, -1, 1], [-2, -3, 2], [1, -2, -2]], "nearest_image_Å": 12.6, "means_over_directions_in_r²SCAN": {"optical_permittivity": 5.43, "static_permittivity": 9.95, "mean_longitudinal_optical_phonon_meV": 91}, "masses_of_one_band_and_valley_in_HSE06": {"electron": {"density_of_states": 0.2, "harmonic_mean": 0.2}, "hole": {"density_of_states": 1.4, "harmonic_mean": 0.51}}}, "run_times": ["HSE06 relaxation and search for lower electronic states in our DFT code, 3 runs (155 atoms): 21 to 37 s each on one H100.", "HSE06 in our DFT code: both charges' relaxations, the points of both curves, and the searches for lower electronic states (155 atoms): 168 s on one H100.", "HSE06 relaxation of the perfect supercell, and band edges in the primitive cell, in our DFT code (156 atoms): 19 s on one H200.", "HSE06 electron–phonon couplings with the band edges in our DFT code (155 atoms): 127 s on one H100.", "DD-r²SCAN in our DFT code: both charges' relaxations, the points of both curves, and the searches for lower electronic states (155 atoms): 211 s on one H100.", "DD-r²SCAN relaxation of the perfect supercell, and band edges in the primitive cell, in our DFT code (156 atoms): 17 s on one H200.", "HISS in our DFT code: both charges' relaxations, the points of both curves, and the searches for lower electronic states (155 atoms): 242 s on one H100.", "HISS relaxation of the perfect supercell, and band edges in the primitive cell, in our DFT code (156 atoms): 28 s on one H200.", "r²SCAN in our DFT code: both charges' relaxations, the points of both curves, and the searches for lower electronic states (155 atoms): 878 s on 32 vCPUs (AMD EPYC 9755).", "r²SCAN relaxation of the perfect supercell, and band edges in the primitive cell, in our DFT code (156 atoms): 12 s on one H200."]}